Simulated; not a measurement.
{"formula": "Hf4GaBi", "space_group": "I422", "property": "relaxed structure and formation energy", "method": {"name": "r²SCAN", "program": "our DFT code", "known_error": "On alloys and other crystals with few anions or none in our tests, it missed measured formation enthalpies by 0.05 eV per atom and volumes by 1.5% on average. Its competing phases and elements may have used any of our builds. Put on one zero, their energies agreed within 0.13 meV per atom in nine of ten, but about one magnetic run in fifty ended in another state."}, "notes": ["A learned potential took the relaxation's first steps, and DFT finished it. No distortion of lower symmetry was looked for, except any that an order of spins or orbitals brings, so the crystal may be unstable against one.", "The values with spin–orbit coupling rest on a further run, with no atom moved. All the others leave it out. In our tests on six compounds, our DFT code and VASP differed by 0.01 eV per atom on average in the coupling's effect on the formation energy.", "The hull is built from a list of measured and predicted phases of these elements, in the same method. Most of those were relaxed by a learned potential and then loosely by DFT, which in a few left the potential's cell as it was.", "In our tests the cohesive energies of 22 transition metals missed by 0.4 eV per atom on average, and a compound carries its elements' errors in proportion.", "Without spin–orbit coupling, which lowers free atoms of Tl, Pb, Bi and Po, the cohesive energy is too high.", "The states at the Fermi level are averaged over about 0.1 eV.", "The formation energy is relative to hcp Hf, α-Ga and rhombohedral Bi.", "Our list of phases has no other structure of this formula, so none was compared."], "values": {"formation_energy_eV_per_atom": -0.3, "energy_above_hull_meV_per_atom": 68, "cohesive_energy_eV_per_atom": 5.39, "band_gap_eV": 0.0, "states_at_fermi_level_per_eV_per_atom": 0.33, "unenhanced_sommerfeld_coefficient_mJ_per_K2_per_mol_of_atoms": 0.77, "density_g_per_cm3": 12.89, "volume_Å3_per_atom": 21.32, "magnetic_order": "none", "formation_energy_with_spin_orbit_eV_per_atom": -0.285, "band_gap_with_spin_orbit_eV": 0.0, "states_at_fermi_level_with_spin_orbit_per_eV_per_atom": 0.33, "dimensions_of_bonding": 3, "is_polar": false, "nearest_neighbours_Å": {"Ga–Bi": 2.74, "Hf–Hf": 2.9}, "neighbours": {"Hf": "11 Hf (1 at 2.90 and 10 at 3.35 to 3.68 Å), 2 Ga at 2.94 Å and 2 Bi at 2.94 Å", "Ga": "2 Bi at 2.74 Å and 8 Hf at 2.94 Å", "Bi": "2 Ga at 2.74 Å and 8 Hf at 2.94 Å"}, "lowest_mixture_of_other_formulas": [{"formula": "Hf6GaBi2", "space_group": "P-62m", "share_of_atoms": 0.75, "formation_energy_eV_per_atom": -0.335, "structure_is_from": "Alexandria"}, {"formula": "Hf2Ga", "space_group": "I4/mcm", "share_of_atoms": 0.25, "formation_energy_eV_per_atom": -0.466, "structure_is_from": "the Materials Project"}], "energy_above_that_mixture_meV_per_atom": 68}, "structure": {"cell": {"a": 6.83, "c": 5.484}, "sites": [["Hf", "8j", 0.3499, 0.8499, 0.25], ["Ga", "2a", 0, 0, 0], ["Bi", "2b", 0, 0, 0.5]], "relaxed_in": "r²SCAN", "before_relaxation": {"source": "a calculated one from the Open Quantum Materials Database", "space_group": "I422", "cell": {"a": 6.85, "c": 5.515}, "sites": [["Hf", "8j", 0.35, 0.85, 0.25], ["Ga", "2a", 0, 0, 0], ["Bi", "2b", 0, 0, 0.5]]}}, "notes_on_the_results": {"notes": ["No lower state came from starting with parallel spins."]}, "run_times": {"relaxation_and_ground_state": ["The learned potential PET-MAD, first guess at the structure, which DFT may not use (6 atoms): 13 s on 4 vCPUs (AMD EPYC).", "Our DFT code, r²SCAN single point, 5 runs (6 atoms): from 10 s (256 k-points, light settings) to 20 s (9×9×9 k-mesh) on 4 vCPUs, summing to 77 s.", "Our DFT code, r²SCAN relaxation (6 atoms, 7×7×7 k-mesh, 6 steps): 29 s on 4 vCPUs (Intel Xeon).", "Our DFT code, r²SCAN relaxation (6 atoms, 9×9×9 k-mesh, 4 steps): 13 s on 16 vCPUs (AMD EPYC).", "Our DFT code, r²SCAN single point with band energies (6 atoms, 7×7×7 k-mesh, bands at 163 k-points): 29 s on 4 vCPUs (Intel Xeon).", "Our DFT code, r²SCAN single point with density of states (6 atoms, 6×6×6 k-mesh, 12×12×12 k-mesh for the density of states): 27 s on 4 vCPUs (Intel Xeon).", "Our DFT code, r²SCAN+SOC single point with density of states (6 atoms, 6×6×6 k-mesh, 12×12×12 k-mesh for the density of states): 28 s on 16 vCPUs (AMD EPYC).", "Together these used 23 vCPU-minutes."]}}